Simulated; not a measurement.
{"step": "Ru(EtCp)(dmpd)* → Ru(CH3C(CH)CHC(CH2)CH3)(EtCp)* + H*", "covered_by": "dmpd*, 1 in the cell, or 0.6 a nm²", "abbreviations": {"dmpd": "2,4-dimethylpentadienyl, C7H11", "EtCp": "ethylcyclopentadienyl, C7H9"}, "face": "Ru(0001)", "about": "Part of a network of reactions for the thermal atomic layer deposition of Ru on itself. The slab was cut from the crystal at rev-vdW-DF2's lattice (a = 2.711, c = 4.276 Å), and is 6.4 Å thick, with its lowest 50% of atoms held. In rev-vdW-DF2's tests of this slab with Cl, CO and an adatom, a finer k-mesh than the energies' moved an energy of adsorption by up to 0.01 eV (0.5%), a wider cell (where the site was the same) by 0.01 eV (0.6%), and more held layers by 0.07 eV (3.3%), where the percentages are of those energies' mean size.", "method": "Plane-wave PAW DFT in our DFT code. rev-vdW-DF2 made the structures and vibrations, from starts that learned potentials proposed, and r²SCAN+rVV10, optB88-vdW and RPBE are single points on those structures. optB88-vdW is close kin to rev-vdW-DF2, so their agreement shows little. RPBE has no dispersion, so it binds large fragments too weakly, to the slab and to each other. A star marks what is adsorbed. Energies are electronic, with no zero-point energy unless they say so. PET-MAD ran with D3 dispersion. The slab is Ru100, with its lowest 50 atoms held, in a cell of 1.59 nm² by 25 Å, with a dipole correction. Its k-mesh is 2×2 shifted for structures and 3×3 shifted for energies, which are extrapolated from a Gaussian smearing of 0.2 eV. Each energy had a search for lower electronic states. rev-vdW-DF2's also tested for a magnet, and the other methods have spin only where it found one. In a bond or a structure the slab's atoms are marked (s) and the layer's (l), and z is from the slab's highest atom under the layer alone. Atoms count as bonded within 1.22 times the sum of their covalent radii plus 0.1 Å, and hollows of different stacking aren't told apart. Wavenumbers are with the slab held still, so by the reduced mass the stretch of a bond to one of its atoms is too low, by up to about half where that atom is much the lighter. The layer is held still too, so the stretch of a heavy atom's bond to one of its light atoms can be several times too low. The layer's copies are spectators, and whatever the equation names is added to them. Every structure has that same count, which stay whole on the slab but are arranged anew, and its energy is taken against the layer alone, as its own search arranged it, which needn't be the lowest way. What is added can squeeze the spectators into the rest of a small cell, which can cost more than on a wide face at this coverage. Only a metal atom that is added, bare or in a complex, may bond to spectators, and not if one of its ligands is their like. Any other bond to one counts as another species, and so as another step. Whether such a layer would form, or last at a process's temperature, isn't tested here. Each reactant and product is at its lowest found, in a cell of its own with the whole layer. But Ru(EtCp)(dmpd)* was sought by landing the free molecule, so a lower form may lie behind a barrier. A path may pass through such a form, and the values still count from the given one.", "the_layer_alone_in_rev-vdW-DF2": {"copies_by_their_bonds": {"C to 1 Ru (×3); C to 3 Ru (×2); H to 1 Ru": 1}}, "search": "The learned potential PET-MAD began 18 scans and 40 guesses with the bonds half made, tried tops in 112 further arrangements of the spectators, and refined the lowest. DFT tried 2 of its lowest paths, and a lower one may exist. Moves between sites, of the spectators too, are taken to be faster than the step.", "known_errors": ["Against 15 barriers of small molecules on Ru, Rh, Ir and NiAl, derived from measurements (three are those of functionals that match molecular beams, one of them RPBE), the mean absolute error was 0.41 eV (46% of the mean size) in rev-vdW-DF2, 0.50 (55%) in r²SCAN+rVV10, 0.35 (39%) in optB88-vdW and 0.16 (18%) in RPBE. On average rev-vdW-DF2 put the 7 from the gas 0.56 eV (77%) too low, the 5 splittings on the surface 0.29 eV (31%) too low and the 3 recombinations 0.28 eV (22%) too high. In rev-vdW-DF2, 29 differences between them of over 0.2 eV (0.87 on average) were 58% off, and 86% had the right sign. So rev-vdW-DF2 missed our pass mark (0.2 eV and 25%, with differences under 50% off and 85% right in sign). RPBE met it. Trends between faces are barely tested. No measured case had a halogen, a precursor or a large ligand, or was on Mo or a silicide.", "In all 26 whole reactions that were checked against tabulated enthalpies (of metal halides, carbonyls and RuO₄), all four methods put the way from the gaseous precursor to the film too far uphill, by a mean 1.6 to 1.9 eV a molecule (47% to 57% of the mean size). Their spread doesn't show this error, and how it's shared among the steps is unknown.", "That check is of clean faces. Among spectators only two values were checked, water's binding among O on Ru and CO's barrier to burning among O on Rh (with 0.44 of a layer, against the measured 0.5), and the mean absolute error was 0.18 eV (20% of the mean size) in rev-vdW-DF2, 0.33 (37%) in r²SCAN+rVV10, 0.18 (21%) in optB88-vdW and 0.27 (30%) in RPBE. These are too few for a pass.", "A lower arrangement may exist. A fragment that is no step's reactant has seldom had such a start.", "Of 161 random states and tops on covered faces, a search twice as long from another seed found one lower by over 0.1 eV for 29 (18%), by 1.12 eV at most, and only a higher one for 25. It found one for 1 of the 2 that had none.", "In 14 random cases with no spin in the narrower cells, VASP's r²SCAN+rVV10 gave the saddles' heights over their two ends within 0.008 eV of this program's on average (1.0% of their mean size), and 0.04 eV at worst."], "outcome": "The top is a saddle that was converged on DFT's forces, with a negative curvature along its mode. DFT relaxations from its two sides gave the structures before and after it. Those could stop at 0.05 eV/Å, so either may be a shelf and no true minimum.", "top_above_the_reactants_eV": {"covered": {"rev-vdW-DF2": 0.45, "r²SCAN+rVV10": 0.37, "optB88-vdW": 0.67, "RPBE": 1.87, "range": "1.50 eV, 179% of their mean size (0.30 eV without RPBE)"}, "clean": {"rev-vdW-DF2": 0.38, "r²SCAN+rVV10": 0.36, "optB88-vdW": 0.55, "RPBE": 1.07}}, "top_above_the_free_molecule_eV": {"covered": {"rev-vdW-DF2": -0.78, "r²SCAN+rVV10": -1.25, "optB88-vdW": -0.66, "RPBE": 2.77, "range": "4.02 eV, 295% of their mean size (0.59 eV without RPBE)", "signs": "differ, but only by RPBE's"}, "clean": {"rev-vdW-DF2": -1.12, "r²SCAN+rVV10": -1.58, "optB88-vdW": -0.94, "RPBE": 1.69}}, "rise_of_the_top_from_the_clean_face_eV": {"rev-vdW-DF2": 0.34, "r²SCAN+rVV10": 0.33, "optB88-vdW": 0.29, "RPBE": 1.08, "range": "0.79 eV, 155% of their mean size (0.05 eV without RPBE)", "signs": "agree"}, "rates": {"about": "By transition-state theory, at kT/h over the highest in free energy of the top and the two sides, with no tunnelling, diffusion or count of equivalent paths. Where two fragments meet, a constant is per site, and is to be multiplied by both coverages. The adsorbate's atoms vibrate harmonically on a rigid slab, with imaginary modes and those under 50 cm⁻¹ raised to that, which understates the entropy of what is loosely bound. They leave out the layer's own vibrations and the entropy of its arrangements. The products apart have no energy here, so no rise to them is counted.", "°C": [200, 300, 400], "forward": {"rev-vdW-DF2_zero_point_change_to_the_top_eV": -0.22, "rev-vdW-DF2_prefactor_over_the_top_at_300_°C_per_s": "8.8e+10", "log10_rate_constant_per_s": {"rev-vdW-DF2": [8.4, 8.9, 9.2], "r²SCAN+rVV10": [9.3, 9.6, 9.8], "optB88-vdW": [6.1, 6.9, 7.5], "RPBE": [-6.7, -3.6, -1.4], "range": [16.0, 13.2, 11.2], "range_without_RPBE": [3.2, 2.7, 2.3]}}, "from_the_gas": {"about": "Of an ideal gas that is trapped at every collision, and then either leaves or takes this step, on 15 sites a nm². It assumes a free way to where the path begins, which may be a ready hole in the layer, so the real chance may be orders of magnitude lower.", "collisions_per_site_and_s_at_10_Pa": [4700.0, 4300.0, 4000.0], "log10_chance_per_collision_if_the_way_in_is_free": {"rev-vdW-DF2": [0.0, 0.0, 0.0], "r²SCAN+rVV10": [0.0, 0.0, 0.0], "optB88-vdW": [0.0, 0.0, -0.3], "RPBE": [-33.8, -29.0, -25.6], "range": [33.8, 29.0, 25.6], "range_without_RPBE": [0.0, 0.0, 0.3]}}}, "in_rev-vdW-DF2": {"apart": {"Ru(EtCp)(dmpd)*": "no bond to the slab"}, "along_the_path": {"before": {"eV_against_the_top_on_the_structures_mesh": -0.03, "parting_C13–H15_Å": 1.26, "bonded": "Ru to 1 Ru; H to 1 Ru (×3); C to 1 Ru (×3)"}, "top": {"eV_against_the_top_on_the_structures_mesh": 0.0, "parting_C13–H15_Å": 1.47, "bonded": "Ru to 1 Ru; H to 1 Ru (×3); C to 1 Ru (×4)"}, "after": {"eV_against_the_top_on_the_structures_mesh": -0.67, "parting_C13–H15_Å": 2.39, "bonded": "Ru to 2 Ru; H to 1 Ru (×2); C to 1 Ru (×5); H to 3 Ru"}}, "at_the_top": {"bonds_to_the_slab_Å": {"Ru1–Ru(s)": [2.88], "H9–Ru(s)": [2.01], "C10–Ru(s)": [2.13], "C12–Ru(s)": [2.47], "C13–Ru(s)": [2.22], "H15–Ru(s)": [1.9], "C16–Ru(s)": [2.53], "H18–Ru(s)": [1.9]}, "own_bonds_Å": {"Ru1–C2": 2.15, "Ru1–C5": 2.23, "C2–C5": 1.43, "C5–C6": 1.5, "C5–C10": 1.5, "C10–C12": 1.47, "Ru1–C13": 2.13, "C12–C13": 1.43, "Ru1–H15": 1.83, "C12–C16": 1.5, "C16–H18": 1.16, "C20–C24": 1.52, "Ru1–C27": 2.24, "C24–C27": 1.5, "Ru1–C28": 2.24, "C27–C28": 1.42, "Ru1–C30": 2.26, "C28–C30": 1.44, "Ru1–C32": 2.26, "C30–C32": 1.43, "Ru1–C34": 2.23, "C27–C34": 1.45, "C32–C34": 1.42}, "bader_charge_e": -0.35, "bader_charges_e": {"Ru1": 0.56, "C2": -0.12, "C5": -0.07, "C6": 0.02, "C10": -0.12, "C12": -0.09, "C13": -0.29, "C16": -0.05, "C20": 0.02, "C24": 0.07, "C27": -0.09, "C28": -0.12, "C30": -0.14, "C32": -0.09, "C34": -0.09}, "work_function_eV": {"the_layer_alone": 4.45, "with_it": 3.49}, "wavenumbers_cm-1": "495i 44 57 70 83 92 120 124 133 160 169 204 219 228 238 262 288 292 306 317 337 348 377 396 410 424 441 480 508 547 558 568 595 613 640 688 750 759 794 809 816 826 834 845 851 889 894 897 920 935 957 964 975 986 1000 1002 1026 1040 1045 1047 1053 1089 1174 1181 1202 1224 1238 1249 1280 1285 1293 1317 1321 1340 1350 1353 1382 1384 1387 1416 1425 1433 1443 1451 1458 1534 2264 2581 2888 2912 2924 2927 2934 2938 2949 2957 2992 3000 3004 3005 3012 3015 3075 3121 3140", "to_the_nearest_spectators_Å": ["C28–C(l) 2.92"], "structure_Å": "Ru1 0.00 0.00 2.63; C2 0.17 1.64 4.01; H3 -0.55 1.58 4.83; H4 1.20 1.78 4.35; C5 -0.27 2.21 2.78; C6 -1.63 2.86 2.76; H7 -1.56 3.95 2.83; H8 -2.28 2.51 3.57; H9 -2.24 2.60 1.84; C10 0.82 2.91 2.01; H11 0.95 3.94 2.38; C12 2.06 2.13 2.00; C13 1.96 0.71 2.17; H14 2.83 0.19 2.57; H15 1.26 -0.28 1.34; C16 3.35 2.79 2.42; H17 4.11 2.06 2.71; H18 3.90 3.51 1.69; H19 3.15 3.50 3.25; C20 -3.95 0.20 3.58; H21 -4.45 -0.72 3.24; H22 -3.59 0.73 2.68; H23 -4.73 0.83 4.05; C24 -2.82 -0.10 4.56; H25 -3.19 -0.73 5.38; H26 -2.48 0.83 5.05; C27 -1.63 -0.79 3.95; C28 -1.58 -1.57 2.76; H29 -2.44 -1.77 2.10; C30 -0.31 -2.24 2.71; H31 0.00 -3.02 2.00; C32 0.46 -1.85 3.85; H33 1.46 -2.19 4.09; C34 -0.35 -0.97 4.61; H35 -0.07 -0.53 5.56; Ru(s) -0.74 0.72 -0.05; Ru(s) -2.09 3.11 -0.10; Ru(s) 0.63 3.10 -0.10; Ru(s) 2.04 0.76 -0.05; Ru(s) 3.40 3.09 -0.09; C(l) -3.15 -3.92 3.51"}}, "notes": ["Ru(EtCp)(dmpd)* is bound differently on the clean face (C to 1 Ru (×2)), so the two faces' values are of unlike states.", "The two faces' tops are bound in unlike ways, so their difference includes a change of path.", "In RPBE the reactant lies above the free molecule at this structure, so barriers and rates from that state mean little there."], "doubts": ["The barrier to getting through the layer from the gas has no estimate here, and may be what limits this step."], "run_times": ["a search for a fragment's layers with the learned potential PET-MAD (244 atoms): 5,777 s on 16 vCPUs (AMD EPYC).", "anneals by molecular dynamics, and relaxations with a learned potential, and not DFT (118 atoms): 135 s on one shared H100.", "relaxations with a learned potential, and not DFT (118 atoms): 2 s on one shared H100.", "rev-vdW-DF2 relaxation of a slab in our DFT code, 5 runs (118 atoms): 189 to 441 s each on 16 vCPUs (AMD EPYC).", "rev-vdW-DF2 single point on a slab in our DFT code, with a search for lower electronic states, 4 runs (118 to 153 atoms): 57 to 2,494 s each on 16 vCPUs (AMD EPYC, Intel Xeon).", "a search for a fragment's poses with the learned potential PET-MAD (135 atoms): 786 s on 16 vCPUs (AMD EPYC).", "a search for a step's saddles with the learned potential PET-MAD, 2 runs (135 to 153 atoms): 1,940 to 4,059 s each on 16 vCPUs (AMD EPYC, Intel Xeon).", "a search for a fragment's poses among spectators with the learned potential PET-MAD (153 atoms): 825 s on 16 vCPUs (Intel Xeon).", "rev-vdW-DF2 search for a saddle and its ends in our DFT code, with the learned potential PET-MAD choosing the steps (153 atoms): 2,171 s on 16 vCPUs (AMD EPYC).", "r²SCAN+rVV10 single point on a slab in our DFT code, with a search for lower electronic states, 2 runs (118 to 153 atoms): 378 to 402 s each on 16 vCPUs (AMD EPYC).", "optB88-vdW single point on a slab in our DFT code, with a search for lower electronic states, 2 runs (118 to 153 atoms): 142 to 276 s each on 16 vCPUs (AMD EPYC, Intel Xeon).", "RPBE single point on a slab in our DFT code, with a search for lower electronic states, 2 runs (118 to 153 atoms): 116 to 145 s each on 16 vCPUs (AMD EPYC, Intel Xeon).", "rev-vdW-DF2 force constants of an adsorbate by finite differences in our DFT code, 6 runs (153 atoms): 1,790 to 3,739 s each on 16 vCPUs (AMD EPYC, Intel Xeon)."]}